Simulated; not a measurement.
{"formula": "CN3SO2F3", "space_group": "P2_1/c", "property": "electric field gradients and quadrupole couplings", "method": {"name": "r²SCAN+rVV10", "program": "dft", "known_error": "In our tests on 74 crystals, 83 quadrupole couplings of various elements lay typically 10% from the measured ones, and within 25% four times in five, though small ones can be far off."}, "notes": ["The gradients are for atoms at rest. Vzz is the tensor's principal value of largest size. A coupling is the size of eQVzz/h, for the isotope's tabulated quadrupole moment Q (Stone, IAEA, INDC(NDS)-0833, 2021). A site's number counts its element's sites in the structure's order.", "The remaining notes are on the crystal's structure and ground state.", "In a crystal of molecules, the gap in r²SCAN+rVV10 was typically 35 to 45% narrower than by G₀W₀ in our tests."], "structure": {"cell": {"a": 5.077, "b": 16.397, "c": 6.743, "beta": 106.18}, "sites": [["C", "4e", 0.0933, 0.0809, 0.2298], ["N", "4e", 0.2968, 0.1982, 0.5204], ["N", "4e", 0.4145, 0.1608, 0.6823], ["N", "4e", 0.4639, 0.6323, 0.6698], ["S", "4e", 0.009, 0.6582, 0.1024], ["O", "4e", 0.1224, 0.6129, 0.9648], ["O", "4e", 0.1533, 0.721, 0.2346], ["F", "4e", 0.1145, 0.5295, 0.3378], ["F", "4e", 0.1509, 0.1174, 0.072], ["F", "4e", 0.3122, 0.0404, 0.3394]], "relaxed_in": "r²SCAN+rVV10", "starting_structure": "a measured one from the Crystallography Open Database"}, "values": {"sites": {"C": {"Vzz_1e21_V_per_m2": -2.91, "asymmetry": 0.02}, "N1": {"Vzz_1e21_V_per_m2": 10.4, "asymmetry": 0.63, "Vzz_axis": "at 20° to its shortest bond (to N)", "isotope": "14N", "quadrupole_coupling_size_MHz": 5.16, "highest_NQR_line_MHz": 4.68}, "N2": {"Vzz_1e21_V_per_m2": -1.02, "asymmetry": 0.56, "Vzz_axis": "at 47° to its shortest bond (to N)", "isotope": "14N", "quadrupole_coupling_size_MHz": 0.502, "highest_NQR_line_MHz": 0.447}, "N3": {"Vzz_1e21_V_per_m2": 4.85, "asymmetry": 0.53, "Vzz_axis": "at 88° to its shortest bond (to N)", "isotope": "14N", "quadrupole_coupling_size_MHz": 2.4, "highest_NQR_line_MHz": 2.11}, "S": {"Vzz_1e21_V_per_m2": 5.46, "asymmetry": 0.59, "isotope": "33S", "quadrupole_coupling_size_MHz": 9.15, "highest_NQR_line_MHz": 4.83}, "O1": {"Vzz_1e21_V_per_m2": 11.0, "asymmetry": 0.04, "isotope": "17O", "quadrupole_coupling_size_MHz": 6.78, "highest_NQR_line_MHz": 2.03}, "O2": {"Vzz_1e21_V_per_m2": 11.2, "asymmetry": 0.01, "isotope": "17O", "quadrupole_coupling_size_MHz": 6.92, "highest_NQR_line_MHz": 2.08}, "F1": {"Vzz_1e21_V_per_m2": 27.7, "asymmetry": 0.05}, "F2": {"Vzz_1e21_V_per_m2": 27.6, "asymmetry": 0.02}, "F3": {"Vzz_1e21_V_per_m2": 27.5, "asymmetry": 0.06}}}, "ground_state": {"method": "r²SCAN+rVV10", "program": "dft", "energy_above_hull_meV_per_atom": 380, "magnetic_order": "none"}, "notes_on_the_results": {"notes": ["By Löwdin's projections, N1's p orbital along the axis of Vzz holds 1.01 electrons, and the two across it 1.47 each on average; N2's p orbital along the axis of Vzz holds 1.16 electrons, and the two across it 1.16 each on average; N3's p orbital along the axis of Vzz holds 0.97 electrons, and the two across it 1.20 each on average. These counts move charge from anions to cations, so they compare only between sites with like neighbours, and to about 0.03 electron. In our tests such counts followed large changes of a gradient, but not always those of about 10%.", "The remaining notes are on the crystal's structure and ground state.", "Its volume ends 7% smaller than in the measured structure from which it began. The calculation leaves out thermal and zero-point expansion."]}, "run_times": {"this_property": ["r²SCAN+rVV10 single point with electric field gradients (40 atoms, 80 k-points): 21 s on 16 vCPUs (AMD EPYC).", "r²SCAN+rVV10 single point (40 atoms, 80 k-points): 29 s on 16 vCPUs (AMD EPYC).", "Together these used 13 vCPU-minutes."]}}